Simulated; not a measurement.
{"formula": "Ba2ScIrO6", "space_group": "Fm-3m", "property": "Mössbauer parameters", "of": {"nucleus": "193Ir"}, "method": {"name": "r²SCAN", "program": "our DFT code", "known_error": "In our tests its isomer shifts missed 7 measured ones by 0.12 mm/s on average, of a range of 2.5, but none was in an alloy."}, "notes": ["The parameters are for atoms at rest. They are calculated with harder PAW data than usual. Velocities are for the γ ray of 73 keV. The splitting has the sign of eQVzz, for the ground level's tabulated quadrupole moment Q of +751 mb (Stone, IAEA, INDC(NDS)-0833, 2021).", "The hyperfine field rests on the calculated magnetic order, leaves out its orbital and dipolar parts, which can be as large, and isn't given as a value. It has hardly been tested at this nucleus, and may be several times off.", "The isomer shift is against Ir metal, from the density at the nucleus by a straight line that is fitted to the measured shifts of 7 sites. So few sites make the known error itself unsure, and five of them are complex ions, which we calculated in salts of our own choice. We have compared this nucleus's splitting with measurement in only one oxide, where they agreed.", "Spin–orbit coupling is left out, which can move the gradients at and beside Ir. In our tests it moved some heavy elements' by next to nothing, and Bi's in Bi₂Se₃ by over half.", "The gradients are those of the magnetic state, whose order, uneven filling of the orbitals or slight distortion can give a site a gradient or an asymmetry that the structure's symmetry forbids.", "In our repeats, our DFT code's and VASP's largest splittings of this nucleus differed by over a quarter in 8 of 34 crystals.", "The gradient at Ir depends on how its open d shell is filled, which spin–orbit coupling, left out here, can change. In our tests on four salts of Fe with nearly degenerate d orbitals, the splittings were mostly 1.6 to 3 times too large.", "The remaining notes are on the crystal's structure and ground state.", "Without a U, r²SCAN can turn an insulating oxide or halide with moments into a metal.", "The magnetic orders were compared without spin–orbit coupling, which is strong on Ir, and can change which is lowest.", "r²SCAN can give a metal moments that are too large, or that the real one lacks, and can choose the wrong order."], "caution": "The crystal's structure or ground state is in some doubt; see the notes after the results.", "structure": {"cell": {"a": 8.145}, "sites": [["Ba", "8c", 0.25, 0.25, 0.25], ["Sc", "4a", 0, 0, 0], ["Ir", "4b", 0.5, 0.5, 0.5], ["O", "24e", 0.2577, 0, 0]], "relaxed_in": "r²SCAN", "starting_structure": "a guess, made by putting other elements into a known structure and scaling its cell"}, "values": {"sites": {"Ir": {"isomer_shift_mm_per_s": -0.17, "contact_hyperfine_field_T": null}}}, "ground_state": {"method": "r²SCAN", "program": "our DFT code", "energy_above_hull_meV_per_atom": 0, "magnetic_order": "ferromagnetic"}, "notes_on_the_results": {"notes": ["At Ir the calculation gives a quadrupole splitting of +0.03 mm/s, from Vzz = +0.181 along ⟨100⟩ (towards a neighbouring O) and η = 0 (a coarser mesh of k-points changes it by 0.04 mm/s), with Vzz in 10²¹ V/m². The mesh changes the quadrupole splitting by more than its size, so it isn't given as a value.", "At Ir the calculation gives a contact hyperfine field of −62.8 T, counted as positive along the crystal's net spin moment.", "By Löwdin's projections, Ir's d orbitals hold 6.77 electrons, and dxy + dx²−y² − (dxz + dyz)/2 − dz² is 0.00, with z along the axis of Vzz. These counts move charge from anions to cations, so they compare only between sites with like neighbours, and to about 0.03 electron. A positive imbalance makes Vzz more positive, but uneven p orbitals, which aren't counted, often outweigh it.", "The structure's symmetry would allow no gradient at Ir, but the calculated crystal lies slightly off that symmetry, by too little to be shown.", "The remaining notes are on the crystal's structure and ground state.", "The crystal's relaxation began in space group P2_1/c with 20 atoms in the primitive cell, and ended within 0.03 Å of the higher symmetry of space group Fm-3m.", "The Ir ions lie on a symmetry axis and, by a rough count from the net moment, may have their d level partly filled. Uniform strains that split it led to no clearly lower state, but no run started from a Jahn–Teller distortion that alternates from ion to ion. So r²SCAN could have missed a gap that needs such a distortion, or an order of the orbitals or charges.", "By the formula's charges, its Ir has four 5d electrons, and in an octahedron spin–orbit coupling usually leaves such an ion with no moment (J = 0). So the real crystal may well have no moments on Ir, and no order of them. In our tests K₂OsBr₆ and Ba₂YIrO₆ kept their moments even with the coupling, though both are really non-magnetic (Warzanowski et al., doi:10.1103/PhysRevB.108.125120, 2023; and Hammerath et al., arXiv:1707.06027, 2017)."]}, "run_times": {"this_property": ["Our DFT code, r²SCAN single point with electric field gradients, 2 runs (20 atoms, spin-polarised, 800 eV cutoff): 1.9 min (360 k-points) and 3.6 min (720 k-points) on 16 vCPUs (Intel Xeon).", "Our DFT code, r²SCAN single point (20 atoms, 864 k-points, spin-polarised): 1.9 min on 16 vCPUs (Intel Xeon).", "Together these used 2.0 vCPU-hours."]}}